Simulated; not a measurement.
{"property": "capture of carriers at a defect's level", "host": "wurtzite GaN", "formula": "GaN", "space_group": "P6_3mc", "defect": "Mn on a site of Ga next to a vacancy of N", "symbol": "Mn_Ga–v_N", "level": "(+2/+1)", "series": ["Capture at the levels of Mn_Ga–v_N in wurtzite GaN", "Capture at the (+2/+1) level of Mn_Ga in wurtzite GaN, alone and with a neighbouring defect", "Capture at the (+2/+1) level of v_N in wurtzite GaN, alone and with a neighbouring defect"], "method": "Every value is calculated by DFT, and not measured, in our plane-wave PAW DFT code. Each is under its method's name: the screened hybrid HSE06; DD-r²SCAN, which is r²SCAN with a share of 1/ε∞ = 0.184 of unscreened exact exchange; the middle-range hybrid HISS; or plain r²SCAN, whose gap is too narrow. The cell has 156 sites, on r²SCAN's lattice, with one mean-value k-point and smooth cutoffs centred on 480 eV (HSE06 and HISS) and 510 eV (DD-r²SCAN and r²SCAN). Each charge's start came from a search of many sites, shapes and spins in r²SCAN and HSE06, on an earlier build. HSE06 relaxed those starts. To find two states that a downhill path joins, one charge's structure is then given the other charge and relaxed. Each method relaxed both states at those spins, and followed each along the line through the minima, with closed shells kept unpolarised. Lower electronic states were searched for at both minima's structures, and not at the other points. The points take a looser SCF tolerance than the default, which moved a test's energy by under 0.2 meV. Where the carrier leaves its orbital on the defect, the difference of the two curves is extended as a straight line. Levels have Kumagai and Oba's correction (Phys. Rev. B 89, 195205), and count from that method's own band edges. The ions beyond the cell are added, as a second vibration that a point charge displaces, to the relaxation energies, Huang–Rhys factors, light, barriers and cross-sections. Cross-sections follow Alkauskas, Yan and Van de Walle (Phys. Rev. B 90, 075202), on each method's anharmonic curves. All take HSE06's electron–phonon coupling with the bands within 26 meV of the edge, uncorrected for the cell's charge, and a point charge's Sommerfeld factor at HSE06's harmonic mean mass. That analysis is by our own code. There is no spin–orbit coupling, dispersion term, vibrational entropy or narrowing of the gap by vibrations.", "lab_check": {"result": "This kind missed most of the marks that were set before it was compared with measurements. Only its levels passed. The figures are HSE06's, mostly for Si, Ge and GaN, and no gate oxide or silicon nitride was checked.", "levels": "Passed in HSE06 and DD-r²SCAN, and missed in the other two. 55 of 57 were found, and missed by 0.13 eV on average (10% of the gap), and by up to 0.67. DD-r²SCAN's missed by 0.13, HISS's by 0.18 and r²SCAN's by 0.28. Differences within a host missed by 0.14 eV, which is 90% of their mean size, though those over 0.2 eV had the right sign in 93% of pairs. The only three in oxides (Ga₂O₃ and ZnO) were all about 0.4 eV too shallow (34 to 71% of their depth). HSE06's gaps of GaN and AlN are 8% too narrow, and the other hybrids' 5 to 16% too wide. Oxides' gaps may be further off.", "relaxation_energies": "Missed. 20 were too large by 0.17 eV on average (53% of the measured mean), as an offset and not a factor, and the other hybrids' were larger still. In GaN about 0.07 eV of that comes from how the measured ones are defined. Changes within a host were good to 28%, and those over 0.1 eV had the right sign in 96% of pairs. Ten phonon energies were 37% too low, largely as they leave out the ions beyond the cell.", "light": "Missed. All 16 energies were too low, by 0.45 eV on average (17%; DD-r²SCAN's missed by 12% and HISS's by 11%) and by up to 1.3 in ZnO, though changes over 0.2 eV within a host all had the right sign. Ten widths in GaN were within 11% on average, but their order was unreliable.", "cross_sections": "Missed badly. 30 of 44 got a value. The 16 that release under three times their relaxation energy were off by a median factor of 10, and by up to 10⁵. The other 14 were off by a median factor of about 6,000, and by up to 10¹⁰ or more, nearly all too low, as were all 7 at attractive centres.", "barriers": "Missed. The cross-sections' own had a value for only 11, which missed by 0.02 eV on average, or as much as their size. Of the 16 classical barriers on the curves, 8 were under 0.1 eV, and the rest were 0.12 to 2.3 eV. So a high barrier or a small cross-section here doesn't show that the real capture is slow."}, "known_error": "A random sample, of 69 levels of 25 defects, was repeated in HSE06 in a cell about twice as large, at one k-point. In gaps over 2 eV the levels moved by 0.3% of the gap on average, the relaxation energies by 1.5% of their mean and the barriers by 5% of theirs. In narrower gaps those were 1.3%, 7% and 27%, the last mostly in a few cases. Cross-sections typically moved under twofold, but at worst by over 10⁵ (in Ge). By the later, fuller set of those repeats, about one in nine distances between the minima, and one in seven Huang–Rhys factors, moved by 10% or more. Searching 26 crossings in all coordinates changed their barriers by about 20% of their mean, and lowered 5 by over 0.1 eV. In a small cell, VASP's HSE06 repeated 172 sums of the two relaxation energies to 0.3% of their mean in the wider gaps, and to 0.5% in the narrower. In one more it ended in another electronic state, and was 55% higher. A barrier that rests on an extended curve is rough. Searching 61 defects again, with three times the random moves, found a lower state at 7 of their 183 stable charges (4%).", "definitions": "Q is the mass-weighted distance along the straight line from the higher charge's minimum (x = 0) to the lower's (x = 1). A charge's relaxation energy is its energy at the other's structure above its own minimum. Its phonon energy is from the cell's curvature along Q about that minimum, and its Huang–Rhys factor counts the phonons in its relaxation. A barrier on the curves is the least classical energy at which the two states meet, with the carrier at its band's edge. Tunnelling or a crossing off the line can make a real activation energy far lower, and a repulsive centre's field adds to it. Marcus's is (released − λ)²/4λ, for the mean relaxation energy λ, where the two are within twofold. A capture is inverted if it releases more than the final charge's relaxation energy. Light's energies are vertical ones, between the level and that band's edge. They're given where they lie in the gap and both charges keep the carrier on the defect, and don't show that it glows. A width is at half height, for a Gaussian. It takes one vibration along the line for all those in the cell, and so is narrower than they would give wherever soft and stiff ones both take part. A cross-section is for direct capture by many phonons alone, into one final structure, and is the coefficient over √(3kT/m), with the density-of-states mass. It leaves out capture through excited or hydrogen-like states, other vibrations, Auger capture and light, so a real one can be far larger. The carrier is taken to be in its band, though many oxides trap holes by themselves. A host's atom between the sites, with an empty site beside it, has sometimes just swung aside by about 1 Å, with its bonds whole. A small v is a vacancy.", "notes_with_values_in_HSE06_unless_they_name_another_method": ["Some of these results are doubtful; see the notes after them."], "band_gap_eV": {"HSE06": 3.21, "DD-r²SCAN": 3.69, "HISS": 4.06, "r²SCAN": 2.36}, "level_above_valence_band_eV": {"HSE06": 0.63, "DD-r²SCAN": 0.78, "HISS": 0.72, "r²SCAN": 0.17}, "distance_between_the_minima_u½Å": {"HSE06": 2.01, "DD-r²SCAN": 1.94, "HISS": 1.89, "r²SCAN": 3.36}, "longest_move_of_an_atom_Å": {"HSE06": 0.17, "DD-r²SCAN": 0.17, "HISS": 0.16, "r²SCAN": 0.24}, "part_of_each_relaxation_energy_from_ions_beyond_the_cell_eV": 0.14, "states": [{"charge": 2, "net_spin_μB": 3, "structure_in_HSE06": "One Mn lies on a 4-fold site of Ga, with 3 N at 1.90 to 1.91 Å. A 4-fold site of N is empty, 2.09 Å from the Mn.", "relaxation_energy_eV": {"HSE06": 0.65, "DD-r²SCAN": 0.63, "HISS": 0.7, "r²SCAN": 0.57}, "phonon_energy_meV": {"HSE06": 34, "DD-r²SCAN": 35, "HISS": 38, "r²SCAN": 19}, "Huang_Rhys_factor": {"HSE06": 16.0, "DD-r²SCAN": 16.0, "HISS": 16.0, "r²SCAN": 24.0}}, {"charge": 1, "net_spin_μB": 4, "structure_in_HSE06": "One Mn lies on a 4-fold site of Ga, with 3 N at 2.02 Å. A 4-fold site of N is empty, 1.94 Å from the Mn.", "relaxation_energy_eV": {"HSE06": 0.76, "DD-r²SCAN": 0.75, "HISS": 0.83, "r²SCAN": 0.78}, "phonon_energy_meV": {"HSE06": 35, "DD-r²SCAN": 36, "HISS": 39, "r²SCAN": 23}, "Huang_Rhys_factor": {"HSE06": 19.0, "DD-r²SCAN": 18.0, "HISS": 19.0, "r²SCAN": 29.0}}], "electron_capture": {"reaction": "Mn_Ga–v_N(+2) + e⁻ → Mn_Ga–v_N(+1)", "centre": "attractive", "energy_released_eV": {"HSE06": 2.58, "DD-r²SCAN": 2.91, "HISS": 3.34, "r²SCAN": 2.2}, "barrier_rests_on_an_extended_curve_in": "HSE06, DD-r²SCAN, HISS and r²SCAN", "Marcus's_barrier_eV": {"HSE06": 1.24, "DD-r²SCAN": 1.77, "HISS": 2.16, "r²SCAN": 0.87}, "emitted_light_eV": {"HSE06": 1.82, "DD-r²SCAN": 2.16, "HISS": 2.5, "r²SCAN": 1.42}, "its_width_at_0_K_eV": {"HSE06": 0.45, "DD-r²SCAN": 0.45, "HISS": 0.49, "r²SCAN": 0.38}, "absorbed_light_that_frees_the_carrier_eV": {"DD-r²SCAN": 3.54, "HISS": 4.03}, "doubts_on_the_cross_section": "In HSE06 the capture releases over three times its relaxation energy, where one vibration gives far too little, and other routes usually take over. An attractive centre often captures much faster through its hydrogen-like states.", "direct_multiphonon_cross_section_at_300_K_cm²": {"HSE06": 3e-24, "DD-r²SCAN": "under 1e-24", "HISS": "under 1e-24"}, "in_HSE06": {"coupling_eV_per_u½Å": 0.0085, "coupling_taken_at": "Mn_Ga–v_N(+1)", "Sommerfeld_factor_at_300_K": 15.0, "coefficient_at_300_K_cm³_per_s": 7.9e-17, "cross_section_cm²": {"150 K": "under 1e-24", "450 K": 5.8e-23}, "its_activation_energy_near_300_K_eV": 0.16}}, "hole_capture": {"reaction": "Mn_Ga–v_N(+1) + h⁺ → Mn_Ga–v_N(+2)", "centre": "repulsive", "energy_released_eV": {"HSE06": 0.63, "DD-r²SCAN": 0.78, "HISS": 0.72, "r²SCAN": 0.17}, "barrier_rests_on_an_extended_curve_in": "DD-r²SCAN", "barrier_on_the_curves_eV": {"HSE06": 0.0, "DD-r²SCAN": 0.01, "HISS": 0.0}, "Marcus's_barrier_eV": {"HSE06": 0.0, "DD-r²SCAN": 0.0, "HISS": 0.0, "r²SCAN": 0.09}, "emitted_light_eV": {"DD-r²SCAN": 0.15}, "absorbed_light_that_frees_the_carrier_eV": {"HSE06": 1.39, "DD-r²SCAN": 1.53, "HISS": 1.56, "r²SCAN": 0.95}, "direct_multiphonon_cross_section_at_300_K_cm²": {"HSE06": 1.3e-18, "DD-r²SCAN": 1.1e-18, "HISS": 1.2e-18}, "its_range_among_the_hybrids_in_decades": 0.1, "in_HSE06": {"coupling_eV_per_u½Å": 0.0041, "coupling_taken_at": "Mn_Ga–v_N(+2)", "Sommerfeld_factor_at_300_K": 0.0056, "coefficient_at_300_K_cm³_per_s": 1.3e-11, "cross_section_cm²": {"150 K": 3.2e-19, "450 K": 2.3e-18}, "its_activation_energy_near_300_K_eV": 0.04}}, "agreement_between_methods": {"the_level_lies": {"in the gap's lower half": "HSE06, DD-r²SCAN, HISS and r²SCAN"}, "the_lower_barrier_on_the_curves_is": {"the hole's": "HSE06, DD-r²SCAN, HISS and r²SCAN"}, "the_electron's_capture_is": {"inverted": "HSE06, DD-r²SCAN, HISS and r²SCAN"}, "the_hole's_capture_is": {"not inverted": "HSE06 and r²SCAN", "inverted": "DD-r²SCAN and HISS"}, "range_of_λ_among_the_hybrids_as_percent_of_its_mean": 10}, "atoms_in_HSE06": {"orbital_that_takes_the_carrier": "By Löwdin's projections at x = 0.5 and one k-point, which can make like atoms differ, it has 41% on Mn1 (mostly d), 23% on N3 (mostly p), 10% on N1 (mostly p) and 9% on N2 (mostly p), and 2% on the half of the atoms that is furthest from the defect.", "bonds_and_near_distances_that_change_most_Å_from_+2_to_+1": ["Ga2–Mn1 3.487 → 3.299", "Ga1–Mn1 3.482 → 3.296", "N1–Mn1 1.902 → 2.022", "N2–Mn1 1.903 → 2.022", "N3–Mn1 1.907 → 2.024", "Ga3–Mn1 3.451 → 3.361", "Ga6–N3 1.976 → 1.907", "Ga4–N1 1.984 → 1.919", "Ga5–N2 1.982 → 1.918"], "shortest_distances_between_a_vacancy's_neighbours_Å": ["Ga–Mn 3.48 → 3.30 (3.18 in the perfect crystal)", "Ga–Mn 3.49 → 3.30 (3.18 in the perfect crystal)", "Ga–Mn 3.45 → 3.36 (3.18 in the perfect crystal)", "Ga–Ga 3.52 → 3.44 (3.18 in the perfect crystal)", "Ga–Ga 3.53 → 3.51 (3.18 in the perfect crystal)", "Ga–Ga 3.53 → 3.51 (3.18 in the perfect crystal)"], "columns": "atom | place at x = 0, in Å from the defect's middle | move to x = 1, in Å | moments at x = 0 and 1, in μB | Bader charges likewise", "nearest_atoms": ["Mn1 | 0.00 -1.00 0.30 | 0.00 0.17 0.03 | 3.56 4.29 | 1.33 1.15", "N1 | -1.65 -1.74 -0.27 | -0.01 -0.03 -0.07 | 0.03 0.06 | -1.65 -1.71", "N2 | 1.65 -1.75 -0.28 | 0.01 -0.03 -0.06 | 0.03 0.05 | -1.65 -1.71", "N3 | 0.00 -0.86 2.21 | 0.00 0.04 0.15 | -0.05 0.05 | -1.57 -1.70", "Ga1 | 1.76 2.00 0.39 | -0.04 -0.02 0.01 | -0.13 -0.13 | 1.44 1.40", "Ga2 | -1.76 2.01 0.39 | 0.04 -0.02 0.00 | -0.13 -0.13 | 1.44 1.40", "Ga3 | 0.00 1.01 -2.50 | 0.00 -0.02 0.00 | -0.11 -0.10 | 1.48 1.48", "Ga4 | -1.62 -1.76 -2.26 | 0.00 -0.01 0.00 | 0.00 0.02 | 1.69 1.70", "Ga5 | 1.62 -1.76 -2.26 | -0.01 -0.01 0.00 | 0.00 0.02 | 1.69 1.70", "Ga6 | 0.00 0.99 2.90 | 0.00 0.00 0.06 | 0.00 0.01 | 1.70 1.70"]}, "curves_in_HSE06": {"columns": "x | Q in u½Å | the cell's energy in eV above its own minimum, of Mn_Ga–v_N(+2) | of Mn_Ga–v_N(+1). Brackets mark a point that the curve leaves out, as one charge's electrons are changing their state there or before it, and a dash one that wasn't obtained.", "points": ["-2.06 | -4.14 | 2.589 | –", "-1.52 | -3.05 | 1.399 | –", "-1.00 | -2.02 | 0.607 | –", "-0.50 | -1.01 | 0.149 | (1.157)", "0.00 | 0.00 | 0.000 | 0.617", "0.25 | 0.50 | 0.035 | 0.346", "0.50 | 1.00 | 0.136 | 0.153", "0.75 | 1.51 | 0.296 | 0.038", "1.00 | 2.01 | 0.510 | 0.000", "1.48 | 2.97 | (0.971) | 0.136", "2.01 | 4.03 | – | 0.591", "2.56 | 5.15 | – | 1.389", "3.17 | 6.36 | – | 2.587"]}, "host_crystal": {"primitive_cell_Å": ["3.1839 0.0000 0.0000", "-1.5920 2.7574 0.0000", "0.0000 0.0000 5.1846"], "supercell_matrix": [[3, -1, 1], [-2, -3, 2], [1, -2, -2]], "nearest_image_Å": 12.6, "means_over_directions_in_r²SCAN": {"optical_permittivity": 5.43, "static_permittivity": 9.95, "mean_longitudinal_optical_phonon_meV": 91}, "masses_of_one_band_and_valley_in_HSE06": {"electron": {"density_of_states": 0.2, "harmonic_mean": 0.2}, "hole": {"density_of_states": 1.4, "harmonic_mean": 0.51}}}, "notes_on_the_results": {"notes_with_values_in_HSE06_unless_they_name_another_method": ["At the other charge's structure Mn_Ga–v_N(+2) has a lower electronic state than the one whose values are given: by 0.22 eV in HISS (net spin 5 μB).", "In r²SCAN an atom ended over 0.25 Å from its start, so the values are for another structure than HSE06's.", "In r²SCAN the carrier changes its orbital on the defect between the minima. The curves keep to one orbital, so barriers beyond that change are less sure."]}, "run_times": ["HSE06 relaxation and search for lower electronic states in our DFT code, 3 runs (155 atoms): 32 to 41 s each on one H100.", "HSE06 in our DFT code: both charges' relaxations, the points of both curves, and the searches for lower electronic states (155 atoms): 255 s on one H100.", "HSE06 relaxation of the perfect supercell, and band edges in the primitive cell, in our DFT code (156 atoms): 19 s on one H200.", "HSE06 electron–phonon couplings with the band edges in our DFT code (155 atoms): 164 s on one H100.", "DD-r²SCAN in our DFT code: both charges' relaxations, the points of both curves, and the searches for lower electronic states (155 atoms): 299 s on one H100.", "DD-r²SCAN relaxation of the perfect supercell, and band edges in the primitive cell, in our DFT code (156 atoms): 17 s on one H200.", "HISS in our DFT code: both charges' relaxations, the points of both curves, and the searches for lower electronic states (155 atoms): 275 s on one H100.", "HISS relaxation of the perfect supercell, and band edges in the primitive cell, in our DFT code (156 atoms): 28 s on one H200.", "r²SCAN in our DFT code: both charges' relaxations, the points of both curves, and the searches for lower electronic states (155 atoms): 1,219 s on 32 vCPUs (AMD EPYC 9755).", "r²SCAN relaxation of the perfect supercell, and band edges in the primitive cell, in our DFT code (156 atoms): 12 s on one H200."]}